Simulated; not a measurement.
{"formula": "VAsO4", "space_group": "P2_1/c", "property": "lattice thermal conductivity", "of": {"temperature_K": 600}, "method": {"name": "the phonons' Boltzmann equation with three-phonon, four-phonon and isotope scattering but none by spins, and wave-like tunnelling between branches, on forces from r²SCAN", "program": "The DFT code, phono3py 4.13 and FourPhonon 1.3, with our own scripts for the force constants", "known_error": "In our tests near 300 K, some in PBEsol, crystals that were too anharmonic for this method or had imaginary modes came out at 0.3 to 4 times the measured value."}, "notes": ["The crystal is taken as perfectly ordered, and any mixing of its elements on one kind of site, as in a solid solution, would usually lower the conductivity, and greatly if their masses differ widely.", "The forces are those of the ferromagnetic state that was calculated, at 0 K. Heat that the spins carry is left out, and so is their scattering of phonons. That scattering would lower the lattice's part, above all where the spins are disordered. In our test at 300 K, MnF₂, MnO and MnTe, and NiO and Fe₂O₃ with a U, came out at 0.7 to 1.4 times their measured conductivities, but Cr₂O₃ at 3.4 times.", "An element's sites are numbered in the order in which the structure lists them.", "Wavevectors q are in the reciprocal axes of the conventional cell.", "The remaining notes are on the crystal's structure and ground state.", "r²SCAN can choose the wrong magnetic order, or give one to a crystal that really has none."], "caution": "Some of these results are doubtful; see the notes after them.", "values": {"conductivity_W_per_m_K": null}, "structure": {"cell": {"a": 6.412, "b": 5.961, "c": 7.916, "beta": 113.13}, "sites": [["V", "4e", 0.1331, 0.1082, 0.2118], ["As", "4e", 0.294, 0.6013, 0.1441], ["O", "4e", 0.1134, 0.6705, 0.5701], ["O", "4e", 0.1459, 0.0534, 0.7441], ["O", "4e", 0.2879, 0.4871, 0.9496], ["O", "4e", 0.449, 0.1691, 0.2068]], "relaxed_in": "r²SCAN", "starting_structure": "a calculated one from the Materials Project"}, "ground_state": {"method": "r²SCAN", "program": "dft", "energy_above_hull_meV_per_atom": 164, "magnetic_order": "ferromagnetic"}, "notes_on_the_results": {"notes": ["The conductivity isn't settled, since the calculation gives its phonons a mean width of 14.3% of their frequencies, which is too wide for the method, whose limit is 8%. That width may be the method's error, since the crystal has stiff bonds, with phonons up to 965 cm⁻¹, and where such bonds swing, as in a molecular ion, this method can overstate four-phonon scattering. Without four-phonon scattering, whose calculated rates are unsure once they are so high, the mean width would be 7.0%. The fitted force constants give no imaginary phonon.", "The solution itself came to 1.19 W/(m K), as a mean over directions. That and the figures below may be far off, and count as no values. In our tests, crystals that were too anharmonic mostly came out at 0.4 to 0.9 times their measured conductivities, but CuI at 4 times. The force constants were fitted to the forces in 70 randomly displaced supercells, with Born charges found by perturbation theory with PBEsol+U, on the crystal as relaxed in that, with a U of 2.4 eV on V.", "By direction, the solution came to 1.38 W/(m K) along a, 1.23 along b and 0.97 along c.", "The heat capacity is 3.23 MJ/(m³ K). In displacements as large as classical thermal motion's, the cubic forces are 23% of the harmonic ones. The strongest bonds set that figure, which says little of a loosely held atom. Over all the modes, most of which carry little heat, the phonons' widths are on average 14.3% of their frequencies, and would be 7.0% without four-phonon scattering. Four-phonon collisions make 41% of the scattering of those that carry the heat.", "Half of the heat is carried by phonons below 179 cm⁻¹, and nine tenths below 691, in a spectrum that reaches 965 and whose widest gap runs from 569 to 675. Half is carried by free paths of over 0.44 nm, in modes that hold 6.8% of the heat capacity. Half is carried by phonons that are faster than 1.9 km/s, and half by those that live longer than 0.25 ps. These medians follow whichever modes still carry the heat, so more scattering can raise them.", "By frequency, in steps of 100 cm⁻¹ from zero, the shares of the heat are 36, 19, 18, 9, 6, 3, 1 and 6%, with 3% above 800. By branch, counted from the lowest at each wavevector, the first 6 carry 8, 13, 14, 3, 3 and 1%, and the other 66 together 58%.", "These are the 8 modes with the largest shares of the heat on this mesh of 245 wavevectors, each with its number of equivalent wavevectors, its frequency, speed and lifetime, and their joint share: branch 3 at q = (1/7, 0, 0), ×2, 55 cm⁻¹, 6.6 km/s, 1.5 ps, 3.9%; branch 3 at q = (1/7, 0, −1/5), ×2, 56 cm⁻¹, 6.2 km/s, 1.1 ps, 2.8%; branch 2 at q = (0, 1/7, 0), ×2, 29 cm⁻¹, 3.7 km/s, 2.9 ps, 2.4%; branch 2 at q = (1/7, 0, 0), ×2, 29 cm⁻¹, 3.5 km/s, 2.5 ps, 1.8%; branch 2 at q = (0, 1/7, 1/5), ×4, 37 cm⁻¹, 3.1 km/s, 1.1 ps, 1.2%; branch 3 at q = (0, 0, 1/5), ×2, 31 cm⁻¹, 4.8 km/s, 0.54 ps, 0.8%; branch 3 at q = (1/7, 1/7, 0), ×4, 74 cm⁻¹, 5.1 km/s, 0.27 ps, 0.7%; branch 2 at q = (2/7, 0, −1/5), ×2, 49 cm⁻¹, 3.2 km/s, 1.5 ps, 0.7%. The modes nearest Γ also stand for the longer waves that the mesh misses, so their shares, and those of the lowest frequencies, depend on the mesh. The four-phonon rates are sampled at random, so the lifetime and share of a mode that is scattered mostly that way can be far off.", "It would be 43% higher without four-phonon scattering, the same with one isotope of each element, and the same by relaxation times, which treat every collision as resisting the flow. Tunnelling between modes gives 69% of it, or 0.83 W/(m K), which is left out of the shares of the heat above. Our own correction for the longest sound waves, which phono3py's mesh samples poorly, gives 2% of the conductivity. In grains of 100 nm, whose walls scatter every phonon, it is 1.19 W/(m K), or 100% as much. That includes 0.83 W/(m K) of tunnelling, which was calculated again with the walls' scattering added to the modes' widths. Of the heat in those grains, tunnelling aside, half is carried below 183 cm⁻¹ and nine tenths below 695, and the lowest three branches carry 33%. With tunnelling, the conductivity within such a grain is 1.37 W/(m K) along a, 1.23 along b and 0.96 along c. Tunnelling isn't calculated again for the mean values without four-phonon scattering and with one isotope of each element, but is held at 0.83 W/(m K).", "By the fitted force constants, the lowest optical mode at Γ is 70 cm⁻¹, moving the atoms mostly along b, with 55% of its kinetic energy on O (43% on O3), 28% on As and 17% on V; and the lowest mode of the waves that double the cell, at q = (0, 0, 1/2), is 42 cm⁻¹, moving the atoms mostly along b, with 40% of its kinetic energy on O (21% on O3), 35% on As and 25% on V. A mode can be low because its atoms are heavy, so these shares needn't show which atom is held most loosely.", "At 600 K its phonons are strongly damped. Heat then also shifts their frequencies, which is left out, and can change the value by a third or more. The widths and the four-phonon share may be too high, and the conductivity too low, since the crystal has stiff bonds, with phonons up to 965 cm⁻¹, and where such bonds swing, as in a molecular ion, this method can overstate four-phonon scattering.", "A separate calculation of its harmonic spectrum, by frozen waves, found no imaginary mode at its own wavevectors.", "The remaining notes are on the crystal's structure and ground state.", "Another structure of this formula, one built by analogy with a form of VPO₄, in space group Cmcm, lies 90 meV per atom below the crystal.", "Without a U, the gap in r²SCAN of a compound with moments on an open d shell can be several times too narrow."]}, "run_times": {"this_property": ["Drawing of randomly displaced supercells: 3 s on 4 vCPUs (AMD EPYC).", "r²SCAN single point, 74 runs (spin-polarised): from 16 s (72 atoms, 6 k-points) to 2.7 min (120 atoms, 4 k-points) on 16 vCPUs, summing to 65 min.", "PBEsol+U single point, 4 runs (24 atoms, spin-polarised): from 7 s (3×3×3 k-mesh, light settings) to 10 s (36 k-points) on 4 vCPUs (AMD EPYC), summing to 33 s.", "PBEsol+U single point (24 atoms, 150 k-points, spin-polarised): 10 s on 16 vCPUs (AMD EPYC).", "PBEsol+U search for the lowest filling of the orbitals, 2 runs (24 atoms, 12 k-points, spin-polarised, light settings): 7 to 49 s each on 4 vCPUs (AMD EPYC).", "PBEsol+U relaxation (24 atoms, 36 k-points, spin-polarised, 11 steps): 13 s on 16 vCPUs (AMD EPYC).", "PBEsol+U single point with band energies, 2 runs (24 atoms, 150 k-points, spin-polarised): 14 s (bands at 42 k-points) and 18 s (bands at 105 k-points) on 16 vCPUs (AMD EPYC).", "PBEsol+U DFPT permittivity and Born charges with their ground state (24 atoms, 100 k-points, further k-points of its own for the field's response, spin-polarised): 87 s on 16 vCPUs (AMD EPYC).", "phono3py and FourPhonon, phonon Boltzmann transport with three-phonon scattering and randomly sampled four-phonon processes, after a fit of force constants to given forces (24 atoms, 245 three-phonon q-points): 6.2 min on 16 vCPUs (AMD EPYC).", "Together these used 20 vCPU-hours."]}}